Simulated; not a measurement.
{"series": "added O (3 for each (1×1) cell), on bare (100) faces of the class: group IV", "what_changes": "the material, and with it the slab's cell and thickness", "about": "These values are gathered from the members' own records, and the series may have further members that aren't given here. A pair of members is compared in the methods that have both. The methods disagree on it if two put it in opposite orders, each by more than any stated margin, and it's otherwise too close to tell if one is within that margin. Signs are counted likewise. A percentage is null where the mean size is within the margin. Agreement between methods doesn't show that they're right.", "quantities": [{"quantity": "the mean energy of 1/2 O₂(g) → O(surface), in eV", "methods_and_checks": ["r²SCAN+rVV10, on the lowest structures that a search on learned potentials and DFT's relaxations found. A mean or a change counts from the starting surface. RPBE, rev-vdW-DF2 and HSE06 are single points on the r²SCAN+rVV10 structures and lattice, and of those only rev-vdW-DF2 has dispersion. The cell keeps the untreated lattice, so a modified layer can be strained. Energies have no zero-point, thermal or spin–orbit terms, and none is a barrier. Against measurements, r²SCAN+rVV10 overbound atoms on metals by a mean 12% of their bonds (28% for halogens), where RPBE erred by 5%, and its shifts of levels were off by 38%. Both missed our marks. No binding energy was checked on a semiconductor."], "members": [{"member": "bare Ge(100), with buckled dimers (p(2×2)), at 18.8 per nm²", "note": "Back bonds broken in the cell: 24. Added atoms that lie beneath a neighbour: 12. Atoms other than H, N, O, S and halogens that lie over 1.2 Å from the starting places that they best match: 8 Ge (up to 4.6 Å; 4 lifted by over 1.5 Å, and at most 4.0). With so many moved, another matching of the atoms could give far fewer broken and new bonds. New bonds among the surface's own atoms: 2 Ge–Ge.", "r²SCAN+rVV10": -2.74, "RPBE": -2.25, "rev-vdW-DF2": -2.57, "HSE06": -2.58}, {"member": "bare Si₀.₅Ge₀.₅(100), with buckled dimers (p(2×2)), at 19.6 per nm²", "note": "Back bonds broken in the cell: 26. Added atoms that lie beneath a neighbour: 8. Atoms other than H, N, O, S and halogens that lie over 1.2 Å from the starting places that they best match: 4 Ge (up to 5.0 Å; 2 lifted by over 1.5 Å, and at most 2.6) and 4 Si (up to 4.3 Å; 2 lifted by over 1.5 Å, and at most 2.6). With so many moved, another matching of the atoms could give far fewer broken and new bonds. New bonds among the surface's own atoms: 5 Ge–Ge.", "r²SCAN+rVV10": -4.13, "RPBE": -3.48, "rev-vdW-DF2": -3.92, "HSE06": -3.93}], "agreement": {"margin": 0.03, "all methods": {"on_each_member's_sign": {"agree": 2, "disagree": 0}, "on_each_pair's_order": {"agree": 1, "disagree": 0}}, "RPBE against r²SCAN+rVV10": {"on_each_member's_sign": {"agree": 2, "disagree": 0}, "on_each_pair's_order": {"agree": 1, "disagree": 0}, "mean_difference": 0.57, "mean_absolute_difference_as_percent_of_the_mean_size": 16.6, "mean_absolute_difference_in_changes_between_members_as_percent_of_their_mean_size": 11.5}, "rev-vdW-DF2 against r²SCAN+rVV10": {"on_each_member's_sign": {"agree": 2, "disagree": 0}, "on_each_pair's_order": {"agree": 1, "disagree": 0}, "mean_difference": 0.19, "mean_absolute_difference_as_percent_of_the_mean_size": 5.5, "mean_absolute_difference_in_changes_between_members_as_percent_of_their_mean_size": 2.9}, "HSE06 against r²SCAN+rVV10": {"on_each_member's_sign": {"agree": 2, "disagree": 0}, "on_each_pair's_order": {"agree": 1, "disagree": 0}, "mean_difference": 0.18, "mean_absolute_difference_as_percent_of_the_mean_size": 5.2, "mean_absolute_difference_in_changes_between_members_as_percent_of_their_mean_size": 2.9}}}, {"quantity": "the rise of the vacuum level over the slab's inside, in eV", "methods_and_checks": ["r²SCAN+rVV10, on the lowest structures that a search on learned potentials and DFT's relaxations found. A mean or a change counts from the starting surface. RPBE, rev-vdW-DF2 and HSE06 are single points on the r²SCAN+rVV10 structures and lattice, and of those only rev-vdW-DF2 has dispersion. The cell keeps the untreated lattice, so a modified layer can be strained. Energies have no zero-point, thermal or spin–orbit terms, and none is a barrier. Against measurements, r²SCAN+rVV10 overbound atoms on metals by a mean 12% of their bonds (28% for halogens), where RPBE erred by 5%, and its shifts of levels were off by 38%. Both missed our marks. No binding energy was checked on a semiconductor. A rebuilt layer's shift of levels depends on the structure that its search ended in, which all the methods share. In 76 such layers a second search moved it by a mean 22% (0.24 eV) in r²SCAN+rVV10, and by up to 2 eV, with a change of sign. It moved 78 plain overlayers' shifts by a mean 4%, and seven of those by 0.05 to 0.5 eV."], "members": [{"member": "bare Ge(100), with buckled dimers (p(2×2)), at 18.8 per nm²", "r²SCAN+rVV10": 1.01, "RPBE": 0.98, "rev-vdW-DF2": 1.07, "HSE06": 1.15}, {"member": "bare Si₀.₅Ge₀.₅(100), with buckled dimers (p(2×2)), at 19.6 per nm²", "r²SCAN+rVV10": 0.32, "RPBE": 0.33, "rev-vdW-DF2": 0.39, "HSE06": 0.42}], "agreement": {"margin": 0.03, "all methods": {"on_each_member's_sign": {"agree": 2, "disagree": 0}, "on_each_pair's_order": {"agree": 1, "disagree": 0}}, "RPBE against r²SCAN+rVV10": {"on_each_member's_sign": {"agree": 2, "disagree": 0}, "on_each_pair's_order": {"agree": 1, "disagree": 0}, "mean_difference": -0.01, "mean_absolute_difference_as_percent_of_the_mean_size": 3.0, "mean_absolute_difference_in_changes_between_members_as_percent_of_their_mean_size": 5.8}, "rev-vdW-DF2 against r²SCAN+rVV10": {"on_each_member's_sign": {"agree": 2, "disagree": 0}, "on_each_pair's_order": {"agree": 1, "disagree": 0}, "mean_difference": 0.065, "mean_absolute_difference_as_percent_of_the_mean_size": 9.8, "mean_absolute_difference_in_changes_between_members_as_percent_of_their_mean_size": 1.4}, "HSE06 against r²SCAN+rVV10": {"on_each_member's_sign": {"agree": 2, "disagree": 0}, "on_each_pair's_order": {"agree": 1, "disagree": 0}, "mean_difference": 0.12, "mean_absolute_difference_as_percent_of_the_mean_size": 18.0, "mean_absolute_difference_in_changes_between_members_as_percent_of_their_mean_size": 5.8}}}]}